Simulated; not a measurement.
{"formula": "Ba2Ag5Ga3", "space_group": "P-4m2", "property": "orbital make-up of the electronic states", "method": {"name": "r²SCAN, with Löwdin's projections of the states", "program": "our DFT code", "known_error": "In our tests on 61 crystals, our DFT code and VASP agreed within 0.05 eV on a centre and 1 point on a share nine times in ten, but another choice of orbitals often changes a share by 10 to 60% of itself, and typically moves a centre by 0.1 eV, or by 0.3 for an early metal's d and 0.7 for a metal's p."}, "notes": ["Our DFT code projects the states on free atoms' orbitals, made orthogonal by Löwdin's method, and our own script averages over energy, so counts and shares are approximate.", "A shell's centre is the mean energy of the middle 80% of its filled states, over all its element's atoms, and its marks are the means around their 10% and 90% points. Its count includes its share of the bonds, so a formally empty shell has one too.", "Energies are from the Fermi level, and states are counted down to −12 eV, or −17 for Ba 5p, Ga 4s and Ga 4p. A shell may have gaps between its marks, so its centre is a mean and needn't be a level. Weight in a distant band can pull a mark far out, and the centre too.", "Densities of states are of both spins, and are converged to about 5%, except beside narrow peaks and in dips. Those at the Fermi level are averaged over about 0.1 eV, so beside a steep edge they take in its tail.", "The rest of the states lies in shells that aren't named, such as most elements' outer s, or in no orbital, as between the atoms. Most metals' empty p shells aren't projected on, so their neighbours' counts and shares take in part of that weight.", "The empty d shell of Ba is projected on for the shares, and not for the counts.", "The d shell of Ba is wide enough to take in part of the neighbours' states, so its weight at the Fermi level can be too high.", "These states are calculated without spin–orbit coupling, which would split Ba 5p."], "values": {"filled_shells": {"Ba 5p": {"electrons_per_atom": 6.0, "centre_eV": -13.79, "lower_mark_eV": -13.9, "upper_mark_eV": -13.3}, "Ag 4d": {"electrons_per_atom": 9.9, "centre_eV": -4.9, "lower_mark_eV": -5.7, "upper_mark_eV": -3.8}, "Ga 4s": {"electrons_per_atom": 1.3, "centre_eV": -6.24, "lower_mark_eV": -8.7, "upper_mark_eV": -2.3}, "Ga 4p": {"electrons_per_atom": 2.5, "centre_eV": -2.61, "lower_mark_eV": -7.4, "upper_mark_eV": -0.4}}, "states_at_the_fermi_level_per_eV_per_atom": 0.39, "mean_states_per_eV_per_atom_in_ranges_from_the_fermi_level": {"−1.5 to 0 eV": 0.38, "−0.3 to 0 eV": 0.37, "0 to 0.3 eV": 0.34, "0 to 1.5 eV": 0.46}, "shares_at_the_fermi_level_percent": {"Ga 4p": 36, "Ba 5d": 25, "Ag 4d": 6, "Ga 4s": 4, "the rest": 29}, "states_at_the_fermi_level_per_eV_per_atom_of_its_element": {"Ba 5d": 0.49, "Ag 4d": 0.044, "Ga 4s": 0.053, "Ga 4p": 0.46}}, "structure": {"cell": {"a": 4.566, "c": 11.342}, "sites": [["Ba", "2g", 0, 0.5, 0.2532], ["Ag", "1a", 0, 0, 0], ["Ag", "1b", 0.5, 0.5, 0], ["Ag", "1c", 0.5, 0.5, 0.5], ["Ag", "2g", 0, 0.5, 0.8572], ["Ga", "1d", 0, 0, 0.5], ["Ga", "2g", 0, 0.5, 0.6231]], "relaxed_in": "r²SCAN", "starting_structure": "a calculated one from the Alexandria database"}, "ground_state": {"method": "r²SCAN", "program": "our DFT code", "energy_above_hull_meV_per_atom": 24, "magnetic_order": "none"}, "notes_on_the_results": {"notes": ["Within 1.5 eV of the Fermi level the density of states, per eV and atom and averaged over about 0.1 eV, is highest (0.62) at +0.75 eV. Within 1.5 eV of the Fermi level it is lowest (0.29) at the lower end of that range."]}, "run_times": {"this_property": ["Our DFT code, r²SCAN single point with density of states, 2 runs (10 atoms, 192 k-points, 1,350-point k-mesh for the density of states): 37 s each on 16 vCPUs (AMD EPYC).", "Of these, the runs added for the analysis of the shells (methods run: r²SCAN) used 9.9 vCPU-minutes.", "Of these, the runs added for the analysis of the Fermi level (methods run: r²SCAN) used 9.9 vCPU-minutes.", "A calculation may also rest on runs that weren't added for it."]}}